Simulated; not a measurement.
{"material": "amorphous SiO₂/largely crystalline HfO₂ with an oxide layer of Ra, at 3.6×10¹⁴ cations/cm²", "family": "thinner and thicker dipole layers between amorphous silica and largely crystalline hafnia", "design": {"dopant": "Ra", "codopant": null, "share": 50, "cations": 4}, "added_cations_1e14_per_cm2": {"Ra": 3.63}, "method": "Learned potentials made this structure. NEP89 quenched the two films, and PET-MAD relaxed them, and then, with every mass set to 25 u, melted the middle of the stack at 5000 K, held it at 3200 K for 4.5 ps, cooled it to 1400 K in 9 ps and then to 100 K, and relaxed it. r²SCAN at 500 eV (PAW, Γ point, dipole correction) then relaxed it for up to 12 steps, towards 0.12 eV/Å. Atoms tagged 0 stayed where the potentials put them, and those tagged 2 moved as one body. The undoped stacks' and crystalline oxides' values were calculated beforehand in the DFT code, with the same PAW files. A threshold shift is the vacuum step of a blank, which is the same stack with a layer of HfO₂, less this stack's. The blank's layer has as many cations as this one. What HSE06 adds to the blank is taken from a blank with eight. No cell was tested for whether bonds still join the silica to the hafnia.", "check_against_measurements": "At this dose the method failed its check. With La, Al and Y, mean shifts from the blank were 0.165 V off, where predicting no shift gives 0.166, though the three came out in the measured order. From the stack with no layer, which wasn't the check's zero, they were 0.05 V off. The measured values were interpolated or scaled from other doses, and the other elements and quantities are unchecked at this one. No measured shift was compared for Ra.", "limits": "There is no silicon channel, gate metal or fixed charge, and the layer was put at the interface by hand. The potentials have no explicit long-range electrostatics. PET-MAD's energies favour large dipoles more than r²SCAN's do, so it probably exaggerates differences between layers. The slab's free faces can set its gap. The melt's height is fixed by an assumed volume for each oxide, which the added thickness mostly repeats.", "note": "This is one small glass. Its step scatters from glass to glass by 0.6 to 1.2 V, depending on the layer, so only the mean of many is a prediction. A state's shares are as the DFT code divides it among the atoms, and another division would give other shares.", "zero_of_the_shifts": "The blank only adds HfO₂ to HfO₂, which should shift nothing, yet its vacuum step lies 0.21 ± 0.05 V from that of the stack with no layer, for an unknown cause. So the zero of these shifts is unsure by about that much, and those from the blank were mostly more negative than the measured ones.", "threshold_shift_of_all_cells_V": {"mean": -0.875, "standard_error": 0.082, "cells": 128, "mean_from_the_stack_with_no_layer": -0.662}, "r2SCAN": {"vacuum_step_hafnia_less_silica_eV": -0.813, "slab_gap_eV": 4.476, "highest_filled_state_shares": {"O": 0.95, "Si": 0.0, "Hf": 0.05, "Ra": 0.0}, "lowest_empty_state_shares": {"O": 0.54, "Si": 0.02, "Hf": 0.37, "Ra": 0.07}, "threshold_shift_V": -0.568, "largest_force_left_eV_per_angstrom": 0.086, "dopants": {"Ra": {"effective_coordination_number": 6.48, "oxygen_bond_angstrom": 2.825, "share_of_its_oxygens_on_Si": 0.22, "share_of_its_oxygens_on_Hf": 0.93}}, "Si_O_Si_bridges": 44, "oxygens_on_one_Si": 8, "O_O_bonds": 0}, "structure_from_the_learned_potentials": {"cell_angstrom": [10.5, 10.5, 28.0], "elements": "O O Si O O O O O O O Si O O O Si Si O O Si Si O O Si Si O O Si O Si Si O Si Si Si Si Si O Si Si O Si O Si O O O O O Si O O O O O O Si O O O O O O O Si O O Si O O O O O Hf O O Hf O O O O O Hf Hf Hf O Hf O O O O Hf O O O Hf O O Hf Hf O O O O O O O Hf O O O Hf Hf Hf O O O O O O O O Hf O O O Hf Hf Hf O Hf O Hf O O Hf O O O O Hf Hf Hf O O Ra O O Ra Ra O Ra O", "tags": "01011101001011010000100101111100011100000000010100001111011111011111100021121221221111222221221111221121121221112112212122112112122221121122122111111111", "positions_angstrom": [[8.918, 8.432, 8.192], [3.201, 0.011, 12.131], [9.775, 1.052, 6.959], [7.979, 10.078, 9.934], [9.261, 8.072, 10.976], [5.628, 0.342, 10.89], [4.837, 8.443, 7.79], [9.579, 7.634, 13.818], [6.283, 1.078, 8.406], [0.777, 1.049, 6.371], [6.048, 7.73, 12.64], [5.702, 6.305, 5.362], [0.292, 9.861, 9.996], [4.919, 6.678, 9.788], [7.134, 6.383, 6.234], [2.574, 0.575, 13.519], [3.78, 4.45, 5.107], [2.109, 9.531, 5.246], [1.842, 8.138, 6.088], [5.511, 2.351, 7.761], [1.145, 1.375, 13.222], [2.535, 3.349, 7.061], [4.111, 5.93, 5.758], [7.813, 3.707, 10.127], [6.579, 3.515, 7.538], [2.077, 9.971, 14.594], [0.56, 0.986, 9.708], [4.217, 4.826, 11.459], [9.032, 8.54, 12.538], [9.294, 9.118, 9.69], [4.159, 5.885, 7.382], [8.142, 3.76, 7.26], [2.794, 3.078, 8.63], [0.868, 2.646, 12.205], [2.628, 4.721, 11.083], [8.778, 3.658, 13.059], [8.94, 2.442, 6.659], [2.239, 0.499, 5.945], [9.228, 8.556, 6.602], [8.087, 7.658, 5.832], [5.133, 6.892, 8.225], [8.111, 5.044, 6.235], [3.501, 2.99, 5.796], [4.367, 2.756, 8.829], [4.866, 2.257, 6.286], [0.111, 1.924, 10.969], [2.849, 6.98, 5.439], [6.414, 4.503, 10.043], [3.508, 9.333, 8.12], [3.264, 0.193, 7.226], [6.653, 6.576, 7.776], [2.259, 8.384, 7.657], [7.384, 8.661, 12.699], [1.807, 5.933, 11.638], [2.265, 3.302, 11.851], [4.32, 9.898, 11.118], [0.204, 7.961, 6.144], [2.408, 4.372, 9.502], [7.535, 2.129, 10.34], [6.364, 6.327, 11.908], [4.855, 8.579, 11.931], [10.419, 3.67, 13.028], [8.663, 4.085, 8.771], [6.87, 0.741, 9.884], [3.569, 9.64, 9.712], [8.458, 4.114, 11.544], [5.479, 5.542, 10.798], [1.911, 1.742, 9.159], [8.131, 4.723, 14.071], [9.102, 10.183, 6.35], [2.8, 1.732, 5.014], [9.939, 0.973, 8.579], [10.433, 8.041, 22.56], [5.172, 10.437, 19.39], [8.613, 5.59, 19.164], [6.933, 2.793, 22.562], [1.868, 5.227, 19.26], [1.686, 4.086, 22.934], [3.433, 1.318, 21.172], [8.619, 9.94, 15.263], [10.431, 9.293, 20.976], [3.433, 2.792, 22.56], [4.66, 1.091, 17.755], [10.304, 9.282, 18.824], [8.54, 8.24, 18.076], [9.265, 8.027, 15.892], [8.683, 1.648, 22.986], [3.433, 6.569, 21.174], [6.934, 6.568, 21.174], [8.682, 9.336, 22.934], [8.683, 5.456, 21.461], [4.84, 2.678, 18.92], [10.434, 6.57, 21.17], [1.682, 1.646, 22.984], [1.807, 0.007, 16.629], [5.195, 5.569, 19.224], [8.465, 2.136, 13.609], [6.602, 5.609, 14.938], [3.433, 8.042, 22.561], [5.183, 1.646, 22.986], [1.48, 10.377, 18.755], [4.97, 4.657, 14.39], [10.432, 1.319, 21.173], [9.696, 9.993, 12.733], [3.168, 4.34, 16.959], [5.184, 6.896, 22.986], [3.941, 3.288, 15.241], [6.932, 9.292, 20.977], [10.432, 4.043, 20.98], [0.261, 9.192, 16.753], [6.966, 9.578, 18.811], [1.245, 3.151, 16.516], [6.934, 8.041, 22.561], [6.608, 4.907, 16.846], [7.494, 7.11, 16.079], [5.179, 4.087, 22.934], [8.68, 4.088, 22.936], [3.717, 9.945, 16.87], [6.933, 1.319, 21.174], [1.928, 3.81, 14.83], [8.685, 6.896, 22.986], [5.183, 0.206, 21.461], [8.716, 0.095, 19.333], [0.345, 1.428, 15.894], [3.433, 4.042, 20.976], [3.74, 4.285, 18.87], [7.074, 6.428, 18.05], [1.682, 0.206, 21.459], [5.285, 2.172, 16.169], [5.183, 5.456, 21.462], [5.182, 9.336, 22.934], [8.682, 0.207, 21.461], [6.933, 4.041, 20.978], [2.661, 1.84, 17.115], [0.037, 5.77, 18.421], [1.681, 9.337, 22.932], [10.34, 3.868, 17.65], [0.731, 7.582, 18.927], [3.433, 9.291, 20.977], [10.433, 2.792, 22.562], [9.699, 0.721, 14.267], [1.682, 5.456, 21.462], [1.682, 6.896, 22.986], [5.913, 7.988, 18.237], [1.683, 6.47, 14.001], [3.66, 1.574, 14.142], [10.374, 6.444, 16.533], [5.925, 10.24, 14.86], [7.818, 2.843, 18.474], [5.669, 7.355, 14.16], [3.353, 7.963, 18.71], [6.599, 0.362, 17.354]]}, "structure_after_r2SCAN": {"cell_angstrom": [10.5, 10.5, 28.0], "elements": "O O Si O O O O O O O Si O O O Si Si O O Si Si O O Si Si O O Si O Si Si O Si Si Si Si Si O Si Si O Si O Si O O O O O Si O O O O O O Si O O O O O O O Si O O Si O O O O O Hf O O Hf O O O O O Hf Hf Hf O Hf O O O O Hf O O O Hf O O Hf Hf O O O O O O O Hf O O O Hf Hf Hf O O O O O O O O Hf O O O Hf Hf Hf O Hf O Hf O O Hf O O O O Hf Hf Hf O O Ra O O Ra Ra O Ra O", "tags": "01011101001011010000100101111100011100000000010100001111011111011111100021121221221111222221221111221121121221112112212122112112122221121122122111111111", "positions_angstrom": [[8.918, 8.432, 8.192], [3.214, 0.095, 12.065], [9.775, 1.052, 6.959], [7.997, 10.107, 9.91], [9.272, 8.112, 10.977], [5.643, 0.367, 10.871], [4.837, 8.443, 7.79], [9.61, 7.754, 13.798], [6.283, 1.078, 8.406], [0.777, 1.049, 6.371], [6.076, 7.818, 12.662], [5.702, 6.305, 5.362], [0.314, 9.88, 9.986], [4.935, 6.71, 9.788], [7.134, 6.383, 6.234], [2.638, 0.682, 13.464], [3.78, 4.45, 5.107], [2.109, 9.531, 5.246], [1.842, 8.138, 6.088], [5.511, 2.351, 7.761], [1.202, 1.456, 13.153], [2.535, 3.349, 7.061], [4.111, 5.93, 5.758], [7.822, 3.737, 10.141], [6.579, 3.515, 7.538], [2.129, 10.084, 14.534], [0.561, 1.007, 9.712], [4.237, 4.834, 11.415], [9.051, 8.64, 12.527], [9.308, 9.138, 9.688], [4.159, 5.885, 7.382], [8.142, 3.76, 7.26], [2.794, 3.078, 8.63], [0.879, 2.721, 12.157], [2.648, 4.781, 11.026], [8.809, 3.711, 13.075], [8.94, 2.442, 6.659], [2.239, 0.499, 5.945], [9.228, 8.556, 6.602], [8.087, 7.658, 5.832], [5.133, 6.892, 8.225], [8.111, 5.044, 6.235], [3.501, 2.99, 5.796], [4.367, 2.756, 8.829], [4.866, 2.257, 6.286], [0.098, 1.983, 10.937], [2.849, 6.98, 5.439], [6.446, 4.565, 10.052], [3.508, 9.333, 8.12], [3.264, 0.193, 7.226], [6.653, 6.576, 7.776], [2.259, 8.384, 7.657], [7.403, 8.762, 12.66], [1.86, 6.018, 11.555], [2.265, 3.361, 11.768], [4.332, 9.934, 11.103], [0.204, 7.961, 6.144], [2.424, 4.406, 9.448], [7.528, 2.16, 10.34], [6.359, 6.405, 11.926], [4.865, 8.641, 11.946], [10.446, 3.729, 13.012], [8.663, 4.085, 8.771], [6.884, 0.764, 9.881], [3.58, 9.644, 9.703], [8.47, 4.137, 11.554], [5.5, 5.591, 10.818], [1.917, 1.747, 9.154], [8.175, 4.778, 14.088], [9.102, 10.183, 6.35], [2.8, 1.732, 5.014], [9.939, 0.973, 8.579], [10.596, 8.255, 22.494], [5.328, 10.644, 19.326], [8.761, 5.8, 19.103], [7.095, 3.007, 22.497], [2.025, 5.415, 19.2], [1.848, 4.3, 22.869], [3.595, 1.532, 21.107], [8.719, 10.07, 15.235], [10.594, 9.506, 20.911], [3.595, 3.006, 22.495], [4.791, 1.261, 17.676], [10.454, 9.464, 18.759], [8.685, 8.457, 18.001], [9.366, 8.176, 15.888], [8.846, 1.861, 22.921], [3.595, 6.782, 21.109], [7.096, 6.782, 21.109], [8.844, 9.55, 22.869], [8.846, 5.669, 21.396], [4.97, 2.865, 18.837], [10.596, 6.784, 21.105], [1.844, 1.859, 22.919], [1.937, 0.176, 16.573], [5.338, 5.772, 19.172], [8.489, 2.19, 13.629], [6.673, 5.734, 14.949], [3.596, 8.256, 22.496], [5.345, 1.86, 22.92], [1.63, 10.56, 18.692], [5.059, 4.799, 14.313], [10.595, 1.533, 21.108], [9.705, 10.104, 12.681], [3.286, 4.473, 16.884], [5.346, 7.11, 22.921], [4.024, 3.434, 15.157], [7.094, 9.505, 20.912], [10.594, 4.257, 20.914], [0.377, 9.384, 16.69], [7.116, 9.791, 18.73], [1.359, 3.312, 16.463], [7.097, 8.254, 22.496], [6.612, 5.071, 16.837], [7.63, 7.205, 16.072], [5.341, 4.3, 22.869], [8.842, 4.302, 22.871], [3.854, 10.134, 16.773], [7.096, 1.532, 21.109], [2.012, 3.95, 14.758], [8.848, 7.109, 22.921], [5.345, 0.419, 21.396], [8.868, 0.304, 19.274], [0.462, 1.587, 15.82], [3.595, 4.256, 20.911], [3.897, 4.478, 18.792], [7.165, 6.587, 18.036], [1.844, 0.42, 21.394], [5.379, 2.34, 16.068], [5.345, 5.67, 21.396], [5.345, 9.55, 22.869], [8.844, 0.421, 21.396], [7.095, 4.255, 20.913], [2.772, 2.003, 17.058], [0.189, 5.94, 18.368], [1.843, 9.55, 22.867], [10.465, 4.048, 17.595], [0.858, 7.762, 18.863], [3.596, 9.504, 20.912], [10.596, 3.006, 22.497], [9.803, 0.816, 14.24], [1.844, 5.67, 21.396], [1.844, 7.109, 22.921], [6.074, 8.182, 18.212], [1.691, 6.566, 13.949], [3.727, 1.7, 14.044], [10.54, 6.62, 16.478], [6.076, 10.54, 14.711], [7.928, 3.006, 18.452], [5.74, 7.491, 14.194], [3.51, 8.167, 18.658], [6.735, 0.566, 17.286]]}, "run_times": ["melt and quench of 2 cells with the learned potential PET-MAD, 64 runs (152 atoms): 1,861 to 4,522 s each on 4 vCPUs (AMD EPYC, Intel Xeon).", "r²SCAN relaxation, 128 runs (152 atoms): 225 to 1,373 s each on 16 vCPUs (AMD EPYC, Intel Xeon).", "HSE06 single point, 4 runs (152 atoms): 377 to 443 s each on 16 vCPUs (AMD EPYC)."]}